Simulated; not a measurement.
{"formula": "CaVF4", "space_group": "I4_1md", "property": "effective masses", "method": {"name": "r²SCAN+U without spin–orbit coupling or phonons, as the bare bands' conductivity masses, averaged over each edge's carriers at 300 K", "program": "The DFT code and BoltzTraP2 26.3.1"}, "notes": ["A carrier's mass is the harmonic mean over directions.", "The distance to the next band is the least at one k-point, among the states within 0.1 eV of the edge.", "A density-of-states mass is that of one band with both spins which would hold as many carriers.", "The moments are held in their order, which a real crystal may have lost at 300 K. Another order, even of nearly the same energy, can halve or double a heavy mass.", "These masses can depend strongly on the U, and with the same U two codes differed by a quarter in one of our tests. Real carriers in such a crystal may hop as small polarons, which are left out.", "Coordinates of k are in the reciprocal axes of the conventional cell.", "The remaining notes are on the crystal's structure and ground state.", "In our tests on five chlorides and bromides, the gap in r²SCAN with a U was up to 1.5 eV too narrow. We have tested no fluoride, whose gap may be several eV too narrow.", "r²SCAN+U can choose the wrong magnetic order, or give one to a crystal that really has none."], "caution": "Some of these results are doubtful; see the notes after them.", "values": {"electron_mass_mₑ": 0.59, "electron_masses_by_direction_mₑ": {"in the ab plane": 0.59, "along c": 0.6}, "electron_density_of_states_mass_mₑ": 0.37, "effective_density_of_conduction_states_at_300_K_per_cm3": 5.6e+18, "conduction_bottom_at": "Γ", "distance_to_the_next_conduction_band_of_its_spin_eV": 1.03, "distance_to_the_conduction_bottom_of_the_other_spin_eV": 0.36, "hole_mass_mₑ": 32, "hole_masses_by_direction_mₑ": {"in the ab plane": 28, "along c": 47}, "hole_density_of_states_mass_mₑ": 20, "effective_density_of_valence_states_at_300_K_per_cm3": 2.2e+21, "valence_top_at": "near k = (0.19, 0.18, 0.01)", "distance_to_the_next_valence_band_of_its_spin_eV": 0.0, "distance_to_the_valence_top_of_the_other_spin_eV": "over 3"}, "structure": {"cell": {"a": 7.058, "c": 6.789}, "sites": [["Ca", "4a", 0, 0, 0], ["V", "4a", 0, 0, 0.4988], ["F", "8b", 0, 0.1893, 0.2655], ["F", "8b", 0, 0.1988, 0.736]], "relaxed_in": "r²SCAN+U (U = 1 eV on V)", "starting_structure": "a calculated one from the Alexandria database"}, "ground_state": {"method": "r²SCAN+U", "program": "dft", "energy_above_hull_meV_per_atom": 55, "magnetic_order": "ferromagnetic", "kind_of_order_is_decided_in_this_method": false}, "notes_on_the_results": {"notes": ["The valence band comes within 0.02 eV of its top at Γ too.", "Holes, whose edge lies at a point near k = (0.19, 0.18, 0.01): 27.8 mₑ in the ab plane and 47.0 along c, with a harmonic mean of 32.2. Their band comes within 0.02 eV of that edge at Γ, where the gap counts as direct. Their density-of-states mass, that of one band with both spins which would hold as many carriers as all their valleys do, is 19.8 mₑ. At the edge's own wavevector, the next band of its spin lies 0.21 eV lower. Among the states within 0.1 eV of the edge, that vertical distance falls to zero. The other spin's edge lies about 5.08 eV lower.", "The remaining notes are on the crystal's structure and ground state.", "The crystal's relaxation began in space group Fdd2 with 12 atoms in the primitive cell, and ended within 0.03 Å of the higher symmetry of space group I4_1md.", "The magnetic order is undecided, since the lowest states are too close to rank with confidence.", "The gap depends on the order: in r²SCAN+U and on the same k-points, another state, with opposed spins and no net moment, has a gap that is 0.20 eV wider."], "on_the_method": {"known_error": "We have no test on magnets or on bands as narrow as its holes', whose masses depend strongly on the functional and the U, and whose real carriers often hop as small polarons."}}, "run_times": {"this_property": ["r²SCAN+U single point with band energies, 5 runs (12 atoms, 6×6×6 k-mesh, spin-polarised): from 17 s (bands at 58 k-points) to 47 s (bands at 320 k-points) on 16 vCPUs (AMD EPYC), summing to 2.6 min.", "r²SCAN+U single point with band energies (12 atoms, 6×6×6 k-mesh, bands at 1 k-point, spin-polarised): 39 s on 4 vCPUs (AMD EPYC).", "BoltzTraP2, band interpolation and Boltzmann transport (12 atoms, 8 bands, 425 irreducible k-points): 11 s on 4 vCPUs (AMD EPYC).", "Together these used 45 vCPU-minutes."]}}